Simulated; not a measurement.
{"formula": "Ca3Ir2Zn3", "space_group": "Pnma", "property": "electric field gradients and quadrupole couplings", "method": {"name": "r²SCAN", "program": "dft", "known_error": "These runs use's own PAW data, which differ from the ground state's."}, "notes": ["The gradients are for atoms at rest. Vzz is the tensor's principal value of largest size. A coupling is the size of eQVzz/h, for the isotope's tabulated quadrupole moment Q (Stone, IAEA, INDC(NDS)-0833, 2021). A site's number counts its element's sites in the structure's order.", "Spin–orbit coupling is left out, which can move the gradients at and beside Ir. In our tests it moved some heavy elements' by next to nothing, and Bi's in Bi₂Se₃ by over half."], "caution": "Some of these results are doubtful; see the notes after them.", "values": {"sites": {"Ca1": {"Vzz_1e21_V_per_m2": 3.69, "asymmetry": 0.16, "isotope": "43Ca", "quadrupole_coupling_size_MHz": 3.64, "highest_NQR_line_MHz": 0.779}, "Ca2": {"Vzz_1e21_V_per_m2": -3.52, "asymmetry": 0.78, "isotope": "43Ca", "quadrupole_coupling_size_MHz": 3.47, "highest_NQR_line_MHz": 0.696}, "Ir": {"Vzz_1e21_V_per_m2": 10.2, "asymmetry": 0.98, "isotope": "191Ir", "quadrupole_coupling_size_MHz": 202, "highest_NQR_line_MHz": 116}, "Zn1": {"Vzz_1e21_V_per_m2": -10.4, "asymmetry": 0.56, "isotope": "67Zn", "quadrupole_coupling_size_MHz": 30.6, "highest_NQR_line_MHz": 8.71}, "Zn2": {"Vzz_1e21_V_per_m2": 8.43, "asymmetry": 0.44, "isotope": "67Zn", "quadrupole_coupling_size_MHz": 24.9, "highest_NQR_line_MHz": 7.21}}}, "structure": {"cell": {"a": 7.851, "b": 15.211, "c": 5.683}, "sites": [["Ca", "4c", 0.1802, 0.25, 0.126], ["Ca", "8d", 0.0389, 0.1049, 0.6133], ["Ir", "8d", 0.1187, 0.6062, 0.8888], ["Zn", "4c", 0.3411, 0.25, 0.588], ["Zn", "8d", 0.173, 0.0369, 0.1096]], "relaxed_in": "r²SCAN", "starting_structure": "a calculated one from the Alexandria database"}, "ground_state": {"method": "r²SCAN", "program": "dft", "energy_above_hull_meV_per_atom": 31, "magnetic_order": "none"}, "notes_on_the_results": {"notes": ["By Löwdin's projections in the DFT code, Ir's d orbitals hold 8.54 electrons, and dxy + dx²−y² − (dxz + dyz)/2 − dz² is −0.03, with z along the axis of Vzz. These counts move charge from anions to cations, so they compare only between sites with like neighbours, and to about 0.03 electron. A positive imbalance makes Vzz more positive, but uneven p orbitals, which aren't counted, often outweigh it.", "The gradient at Ir is less sure than the known error says.", "At Ca1, Ca2, Zn1 and Zn2, a coarser mesh of k-points may change the gradient by up to a quarter, or by 0.04 × 10²¹ V/m² where it is small.", "Where the asymmetry is near 1, Vzz's sign and axis say little."]}, "run_times": {"this_property": ["r²SCAN single point with electric field gradients (32 atoms, 168 k-points): 3.1 min on 4 vCPUs (Intel Xeon).", "r²SCAN single point with electric field gradients on a coarser k-mesh as a check (32 atoms, 80 k-points): 1.7 min on 4 vCPUs (Intel Xeon).", "r²SCAN single point (32 atoms, 140 k-points): 74 s on 16 vCPUs (Intel Xeon).", "Together these used 39 vCPU-minutes."]}}